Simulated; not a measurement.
{"film": "amorphous In–Ga oxide (In:Ga = 1:2)", "defect": "one added H", "method": "Plane-wave PAW DFT in VASP 6.6.1, with the potentials In_d, Ga_d_GW, Zn, O and H, at 450 eV, in a periodic amorphous cell of about 72 metal atoms, made self-consistent at the one k-point (¼, ¼, ¼). Each run begins with a rough one in PBEsol, which in a charged cell gives a BRMIX warning, as it starts from neutral atoms. Every run is a single point at a structure that r²SCAN relaxed in our DFT code, in a cell that a learned potential had quenched. A defect's structure is a minimum from a search about one site. It needn't be the lowest there, nor its charge the stable one. The cell has one defect for about 100 O, and a uniform background cancels any charge. Its O are matched to the perfect film's by the least movement, which also names any vacant site, and a distance from the defect is from the nearest of that site and its H. The O K edge is the absorption of X-rays by one O's 1s electron, in the dipole approximation, as the mean of three polarisations. The cell is made self-consistent, without spin, with a whole 1s electron or half of one taken from that O and from the cell, in the meta-GGA r²SCAN or LAK. With that density held, the empty levels are found at four special k-points. A line's energy is its level, plus the cost in total energy of the whole hole in the same functional, plus one constant for each method, which puts crystalline ZnO's highest peak at 537.6 eV, the median of seven published spectra, which span 1.1 eV. Lines are Gaussians, 1 eV wide at half height, and there are no vibrations or excitations of a second electron. Everything is for 528 to 548 eV. The edge is where the cross-section first reaches 0.25 Mb, the mean energy is weighted by it, and a peak is a maximum that stands out by 3% of the highest. An initial-state shift is the depth of r²SCAN's 1s level with no hole, less the mean in the perfect cell. For that, the levels of the half of the atoms that lie furthest from the defect are aligned with the perfect cell's. The O is the hydroxyl's, or at a vacancy the one within 4 Å whose level the vacancy changes most, up or down. It's compared with the O at the same site of the perfect film. A film's spectrum would be the mean over all its O. The initial-state shifts aren't corrected for the charged defect's periodic images or background. In, Ga and Zn count as bonded to O within 2.65, 2.35 and 2.5 Å, and to H within 2.45, 2.2 and 2.25, and H to O within 1.3.", "film's_making": "The film is modelled by 8 cubic, periodic and stoichiometric cells of 180 atoms, with no surface and no hydrogen of their own. A learned potential cooled each from a melt, at 10 K/ps from 1,900 to 700 K, at no pressure. r²SCAN relaxed the cells to zero pressure, though a cube keeps a shear stress of about 1 GPa, and aged them: it put a vacancy (neutral, and +2) or a proton at each O, or a hydride beside each metal atom, relaxed, undid that and relaxed again, and kept any form that was over 0.04 eV lower with no O–O or metal–metal bond. A wider search can still find lower ones. A sputtered or ALD film isn't made so, and its structure may differ.", "known_errors": "At three sites in r²SCAN with a whole hole, a 3×3×3 mesh in place of the four k-points changed the cross-section by 1% on average, and moved the edge and peaks by at most 0.1 eV, though a faint peak can come or go. No larger cell was tried, and no second code has repeated a spectrum.", "lab_check": "Six measured peaks of crystalline β-Ga₂O₃, In₂O₃ and Mg(OH)₂ were compared with our nearest ones. On the scale that we had fixed beforehand, from the highest peaks of ZnO and MgO, r²SCAN's with a whole hole were 1.0 eV off on average, or 30% of the peaks' spacing, which misses our bar of 15%. That matched different peaks of MgO, so after seeing the spectra we set the scale here on ZnO alone. On it the miss is 0.5 eV (15%) with a whole hole in either functional, which is no fresh test. Half a hole does as well on the oxides, but gives no separate first peak in the hydroxide. The heights weren't checked, and we found no measured spectrum of a film like these or of a defect.", "series": "O K edges: added H atoms in amorphous In–Ga oxide (In:Ga = 1:2)", "cell": {"name": "cell 7, site 124", "atoms_with_no_defect": "In24 Ga48 O108", "side_Å": 13.11, "film's_density_g/cm³": 5.82}, "charge": "+1", "hydrogen_is": "a hydroxyl", "atoms_within_4_Å_of_the_defect_or_described_below,_by_their_numbers_in_this_cell,_xyz_in_Å": "H 180: 0.00 0.00 0.00; O 172: 0.40 -0.49 0.74; O 121: -0.10 1.74 -1.29; O 150: -1.57 -0.74 -1.44; Ga 30: 1.43 0.62 1.85; Ga 62: -0.83 -1.72 1.65; O 178: -2.47 -0.96 1.02; In 11: -0.65 0.39 -2.95; O 124: 2.50 -0.19 -1.91; O 88: 2.90 0.97 0.84; Ga 59: -1.12 -2.48 -1.75; Ga 32: -3.27 -0.26 -0.57; O 90: 0.91 2.29 2.33; O 98: -2.00 1.91 1.98; O 80: -0.89 -0.63 3.25; O 103: -1.10 -3.26 -0.04; Ga 34: 1.18 3.08 -1.49; O 81: 0.71 -2.95 2.00; In 9: -1.69 3.08 -1.12; O 179: -3.31 1.68 -0.52; O 110: 0.62 -2.97 -2.26; O 146: 1.85 -0.42 3.33; In 20: -2.81 0.15 2.77", "about_this_form": ["The film doesn't go back once this defect is undone, so its changes include a lasting rearrangement."], "O": "atom 172", "is": "a hydroxyl's O", "neighbours_(and_how_many_O_each_metal_has)": "Ga at 1.87 Å (4 O), Ga at 1.96 Å (6 O); H at 0.976 Å", "from_the_defect_Å": 0.98, "in_the_perfect_film": "Ga at 1.87 Å (4 O), Ga at 1.95 Å (6 O), In at 2.14 Å (5 O)", "moved_from_there_Å": 0.48, "initial-state_shift_in_r²SCAN_eV": 0.86, "of_which_the_change_from_the_perfect_film_eV": 0.95, "absorption_in_the_perfect_film": {"cross-section_in_Mb_at_every_0.5_eV_from_528_eV": {"r²SCAN, whole hole": "0.00 0.00 0.00 0.00 0.00 0.01 0.04 0.12 0.24 0.42 0.65 0.90 1.16 1.17 0.94 0.72 0.65 0.65 0.65 0.68 0.75 0.73 0.66 0.61 0.56 0.50 0.47 0.44 0.42 0.45 0.48 0.44 0.39 0.35 0.34 0.36 0.39 0.40 0.42 0.42 0.40", "r²SCAN, half a hole": "0.00 0.00 0.00 0.00 0.00 0.02 0.07 0.15 0.26 0.39 0.44 0.59 0.98 1.27 1.21 0.99 0.84 0.78 0.74 0.80 0.87 0.83 0.79 0.77 0.72 0.68 0.65 0.56 0.55 0.61 0.61 0.53 0.45 0.42 0.43 0.43 0.44 0.47 0.49 0.47 0.44", "LAK, whole hole": "0.00 0.00 0.00 0.00 0.00 0.01 0.05 0.13 0.24 0.43 0.67 0.93 1.14 1.13 0.91 0.69 0.65 0.67 0.67 0.67 0.69 0.66 0.61 0.55 0.51 0.47 0.47 0.45 0.42 0.45 0.48 0.45 0.40 0.35 0.33 0.35 0.38 0.39 0.42 0.42 0.39"}, "peaks_in_eV_(and_Mb)": {"r²SCAN, whole hole": "534.2 (1.21), 538.1 (0.76), 543.0 (0.48)", "r²SCAN, half a hole": "534.6 (1.28), 538.0 (0.87), 542.7 (0.62), 547.0 (0.49)", "LAK, whole hole": "534.2 (1.16), 537.9 (0.69), 543.0 (0.48)"}, "edge_eV": {"r²SCAN, whole hole": 532.05, "r²SCAN, half a hole": 531.96, "LAK, whole hole": 532.04}, "mean_energy_eV": {"r²SCAN, whole hole": 538.7, "r²SCAN, half a hole": 539.02, "LAK, whole hole": 538.68}}, "absorption_with_the_defect": {"cross-section_in_Mb_at_every_0.5_eV_from_528_eV": {"r²SCAN, whole hole": "0.00 0.00 0.00 0.00 0.00 0.00 0.00 0.00 0.00 0.00 0.02 0.07 0.17 0.33 0.52 0.74 0.99 1.15 1.35 1.74 1.62 1.19 1.04 0.88 0.71 0.66 0.65 0.63 0.58 0.50 0.43 0.44 0.45 0.43 0.39 0.37 0.34 0.32 0.32 0.32 0.29", "r²SCAN, half a hole": "0.00 0.00 0.00 0.00 0.00 0.00 0.00 0.00 0.00 0.01 0.03 0.07 0.12 0.17 0.29 0.53 0.77 0.87 0.79 0.76 0.99 1.28 1.56 1.61 1.28 0.97 0.94 0.96 0.90 0.79 0.70 0.64 0.61 0.61 0.56 0.50 0.42 0.40 0.40 0.36 0.32", "LAK, whole hole": "0.00 0.00 0.00 0.00 0.00 0.00 0.00 0.00 0.00 0.00 0.02 0.07 0.16 0.31 0.50 0.71 1.01 1.29 1.50 1.74 1.54 1.13 0.94 0.78 0.65 0.62 0.60 0.59 0.55 0.49 0.44 0.44 0.46 0.43 0.40 0.37 0.35 0.32 0.30 0.30 0.29"}, "peaks_in_eV_(and_Mb)": {"r²SCAN, whole hole": "537.6 (1.78)", "r²SCAN, half a hole": "536.5 (0.87), 539.3 (1.63)", "LAK, whole hole": "537.6 (1.75)"}, "edge_eV": {"r²SCAN, whole hole": 534.27, "r²SCAN, half a hole": 534.88, "LAK, whole hole": 534.31}, "mean_energy_eV": {"r²SCAN, whole hole": 539.63, "r²SCAN, half a hole": 540.51, "LAK, whole hole": 539.59}}, "change_from_the_perfect_film_eV": {"edge": {"r²SCAN, whole hole": 2.22, "r²SCAN, half a hole": 2.92, "LAK, whole hole": 2.27}, "mean energy": {"r²SCAN, whole hole": 0.92, "r²SCAN, half a hole": 1.49, "LAK, whole hole": 0.91}}, "run_times": ["r²SCAN ground state, with core levels and field gradients, in VASP, 2 runs (180 to 181 atoms): 566 to 1,198 s each on 16 vCPUs (AMD EPYC, Intel Xeon).", "r²SCAN single point with a core hole, and its absorption at that density, in VASP, 2 runs (180 to 181 atoms): 1,896 to 3,391 s each on 16 vCPUs (AMD EPYC).", "r²SCAN single point with half a core hole, and its absorption at that density, in VASP, 2 runs (180 to 181 atoms): 2,532 to 3,112 s each on 16 vCPUs (AMD EPYC).", "LAK single point with a core hole, and its absorption at that density, in VASP, 2 runs (180 to 181 atoms): 2,775 to 2,938 s each on 16 vCPUs (AMD EPYC).", "LAK ground state, with core levels and field gradients, in VASP, 2 runs (180 to 181 atoms): 935 to 1,202 s each on 16 vCPUs (AMD EPYC, Intel Xeon)."]}